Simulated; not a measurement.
{"subject": "Diffusion of one Zn adatom at an A step (with a square microfacet) of Zr(0001)", "series": ["Adatoms at an A step (with a square microfacet) of Zr(0001), in which the adatom changes", "Zn adatoms at an A step (with a square microfacet) of metals' close-packed faces, in which the substrate's metal changes"], "substrate": "The cell has Zr₁₀₈ and one adatom, in 9.55 × 22.64 Å at 90°, and is 26.0 Å high. It was cut from the hcp crystal (a = 3.185 Å in PBEsol, and r²SCAN+rVV10's c/a of 1.589), with close-packed rows along x, and its lowest 54 atoms are held. The slab is the vicinal (1 0 -1 8) face, whose straight steps have no kinks and lie only four or five rows apart. The clean slab was relaxed in each semilocal method, also from one random shake, which found nothing lower by over 0.02 eV. No other reconstruction was tried, whatever the real face does.", "method": {"PBEsol": "Plane-wave PAW in the DFT code, with a cutoff of 420 eV (the middle of a smooth one), 3 × 2 k-points shifted off Γ, Gaussian smearing of 0.15 eV extrapolated to zero, and a dipole correction. Sites and saddles were run without spin, unless a test of each found a lower magnetic state. Each site and saddle is converged to 0.03 eV/Å on DFT's own forces, and each saddle's DFT curvature along its path is negative or nearly zero, unless a doubt says otherwise. Forces had an SCF tolerance of 1e-6 eV an atom, which is looser than the default. Each energy had the default, and the program's search for lower electronic states. In a magnetic slab that search keeps the order of the slab's moments.", "r²SCAN+rVV10": "Converged in the same way at its own lattice constant (+1.5%), with a cutoff of 450 eV. PBEsol's points didn't give its barriers, so it had a search of its own, from those paths.", "RPBE": "Converged in the same way at its own lattice constant (+2.4%), with a cutoff of 420 eV. Its points began at PBEsol's, and it had no search of its own for other sites or paths.", "search": "The learned potential PET-MAD-S v1.6.0 and then PET-OMAD-S v1.0.0, corrected to this case's 66 PBEsol points, proposed the structures. From 21 unlike places it found 6 sites and traced 4 paths between sites, and 3 exchanges with one surface atom, of which DFT followed the lowest if it came within about 0.6 eV of the hops. Every energy here is DFT's, but which sites a saddle joins, and the stability of each point in other directions, rest on that corrected potential.", "left_out": "The energies have no zero-point or thermal part, and no spin–orbit coupling. The cell is neutral, and the surface has no defects but those named."}, "known_errors": ["Against 5 measured barriers along steps, r²SCAN+rVV10's median error is 35% (0.27 eV), and against 10 measured Ehrlich–Schwoebel barriers it is 0.15 eV (120% of their mean size), with 0.68 eV the worst. PBEsol's are 39% and 136%, and RPBE's 30% and 98%. Always guessing the median measured value would err by 18% and 0.05 eV (44%), so both miss our marks. It was noticed afterwards that one measured descent probably counts from a trap at the step's brink. Counted so, r²SCAN+rVV10's median error falls to 0.10 eV (85%), which still misses. Real steps have kinks, at which descent can be easier. On flat faces, mostly of metals, r²SCAN+rVV10's barriers have a median error of 26% against 87 measurements, which misses our mark of 20%.", "Against 26 measured adsorption energies of metal atoms, nearly all on metals, r²SCAN+rVV10's median error is 26% (0.53 eV; always guessing the measured median gives 15%), and it binds too strongly in 21. That misses our mark of 10%.", "A harder search from other starts, begun on another potential, was made for 7 random cases of this sort (1 slower one had not ended, and may do worse). It changed none of 27 barriers by over 0.03 eV, and 1 more had a value in only one of the searches. Rearranged structures are only met by chance, and it met one over 0.1 eV below the usual search's lowest in none of those cases.", "In 4 random cases at steps, one more layer with a finer k-mesh and more vacuum changed barriers by a mean of 0.02 eV (4% of their mean size) and at most 0.05 eV, and adsorption energies by a mean of 0.01 eV (1% or less of their mean size) and at most 0.01 eV. It changed one case's Ehrlich–Schwoebel barriers by more, from +0.09 to -0.06 eV by a hop, and from -0.07 to -0.16 by exchange. Wider terraces weren't tried. "], "meanings": "An adsorption energy is from the clean slab and the free atom, and is negative where the atom binds. The terrace's hop runs along the step, between the first and second rows behind the edge's own. A barrier for descending counts from the lowest site at the brink, or from the terrace's if the brink has none. An Ehrlich–Schwoebel barrier is the descent's saddle less that of the terrace's hop. In an exchange the adatom takes the place of an atom of the edge, and pushes it out to the step's foot. Exchange on the terrace and along the foot isn't covered, though on some (100) faces it is the terrace's easier move.", "doubts": ["Some of these results are doubtful; see the notes after them."], "energies_eV": {"barrier for hopping on the terrace": {"PBEsol": 0.102, "r²SCAN+rVV10": 0.136, "RPBE": 0.105}, "barrier for hopping along the step's foot": {"PBEsol": 0.394, "r²SCAN+rVV10": 0.402, "RPBE": 0.353}, "barrier for descending by a hop": {"PBEsol": 0.568, "r²SCAN+rVV10": 0.622, "RPBE": 0.434}, "Ehrlich–Schwoebel barrier, by a hop": {"PBEsol": 0.59, "r²SCAN+rVV10": 0.56, "RPBE": 0.427}, "barrier for descending by exchange": {"PBEsol": 0.157, "r²SCAN+rVV10": 0.278, "RPBE": 0.398}, "Ehrlich–Schwoebel barrier, by exchange": {"PBEsol": 0.179, "r²SCAN+rVV10": 0.216, "RPBE": 0.391}, "energy at the step's foot, from the terrace": {"PBEsol": -0.515, "r²SCAN+rVV10": -0.577, "RPBE": -0.404}, "adsorption energy at the step's foot": {"PBEsol": -2.254, "r²SCAN+rVV10": -2.354, "RPBE": -1.543}}, "agreement_between_methods": ["The barrier for hopping along the step's foot spans 0.049 eV among these 3 methods, or 13% of their mean size.", "The adsorption energy at the step's foot spans 0.811 eV among these 3 methods, or 40% of their mean size.", "Of descent by a hop and descent by exchange, descent by exchange is lower in PBEsol, r²SCAN+rVV10 and RPBE.", "They agree on the sign of each energy that more than one of them gives."], "rates_per_second": {"about": "At 25, 100, 250 and 400 °C, for crossing one copy of that saddle from the site that its barrier counts from, by transition-state theory with no tunnelling or recrossing. Every method takes PBEsol's prefactors, which treat the adatom alone, on a held slab, as a quantum harmonic oscillator. The prefactors haven't been checked against measurements, and an error of 0.1 eV in a barrier changes a rate 49-fold at 25 °C and 5.6-fold at 400 °C.", "hopping on the terrace": {"prefactor": "2.0e12, 2.0e12, 2.0e12, 2.0e12 (from vibrations of 2.2, 2.4 and 4.1 THz at the site, and 2.5 and 4.2 THz across the saddle)", "note": "The barrier is under 3 kT from 250 °C in PBEsol and RPBE, and from 400 °C in r²SCAN+rVV10. The motion is then no longer by separate hops, and the rate is only a scale.", "PBEsol": "3.8e10, 8.5e10, 2.1e11, 3.5e11", "r²SCAN+rVV10": "1.0e10, 3.0e10, 9.9e10, 1.9e11", "RPBE": "3.4e10, 7.8e10, 2.0e11, 3.3e11", "fastest_over_slowest": "3.8, 2.9, 2.1, 1.8"}, "hopping along the step's foot": {"prefactor": "3.2e12, 3.2e12, 3.2e12, 3.2e12 (from vibrations of 2.6, 2.8 and 4.1 THz at the site, and 2.1 and 4.5 THz across the saddle)", "PBEsol": "7.1e5, 1.5e7, 5.2e8, 3.6e9", "r²SCAN+rVV10": "5.2e5, 1.2e7, 4.3e8, 3.2e9", "RPBE": "3.5e6, 5.5e7, 1.3e9, 7.3e9", "fastest_over_slowest": "6.7, 4.6, 3, 2.3"}, "descending by a hop": {"prefactor": "2.4e12, 2.4e12, 2.4e12, 2.4e12 (from vibrations of 1.6, 2.3 and 4.2 THz at the site, and 2.0 and 3.4 THz across the saddle)", "PBEsol": "6.1e2, 5.2e4, 8.1e6, 1.3e8", "r²SCAN+rVV10": "7.4e1, 9.6e3, 2.5e6, 5.3e7", "RPBE": "1.1e5, 3.3e6, 1.6e8, 1.4e9", "fastest_over_slowest": "1.5e3, 3.5e2, 65, 26"}, "descending by exchange": {"prefactor": "2.0e12, 2.0e12, 2.0e12, 2.0e12 (assumed to be that for hopping on the terrace, so these rates may be tenfold off or more)", "note": "The barrier is under 3 kT from 400 °C in PBEsol. The motion is then no longer by separate hops, and the rate is only a scale.", "PBEsol": "4.5e9, 1.5e10, 6.2e10, 1.4e11", "r²SCAN+rVV10": "4.1e7, 3.6e8, 4.3e9, 1.7e10", "RPBE": "3.8e5, 8.6e6, 3.0e8, 2.1e9", "fastest_over_slowest": "1.2e4, 1.8e3, 2.1e2, 64"}}, "sites_and_saddles_in_PBEsol": {"terrace site": {"nearest_neighbours_A": "1 Zr at 2.76, 1 Zr at 2.80, 1 Zr at 2.82", "distance_beyond_the_edge's_row_A": -3.63, "height_over_the_edge's_row_A": 2.08, "most_displaced_atom_of_the_slab": "Zr, by 0.08 Å", "adatom's_Hirshfeld_moment_muB": 0.0, "change_in_the_work_function_eV": -0.03, "atoms_around_the_adatom_A": "Zn 0.00 0.00 0.00; Zr -0.03 -1.35 -2.41; Zr 1.60 1.49 -1.76; Zr -1.65 1.47 -1.75; Zr 3.16 -1.34 -2.28; Zr -0.04 3.96 -1.18; Zr -3.22 -1.34 -2.28"}, "saddle on the terrace": {"energy_over_the_terrace_site_eV": 0.102, "nearest_neighbours_A": "1 Zr at 2.70, 1 Zr at 2.77, 1 Zr at 3.16", "distance_beyond_the_edge's_row_A": -4.19, "height_over_the_edge's_row_A": 2.12, "most_displaced_atom_of_the_slab": "Zr, by 0.15 Å", "adatom's_Hirshfeld_moment_muB": 0.0, "change_in_the_work_function_eV": -0.04, "adatom's_rough_share_of_the_motion_along_the_path": 0.95, "atoms_around_the_adatom_A": "Zn 0.00 0.00 0.00; Zr -0.98 -0.78 -2.39; Zr 0.69 2.07 -1.70; Zr 2.18 -0.76 -2.16; Zr -2.43 1.96 -1.55; Zr 0.62 -3.47 -2.70"}, "site at the brink": {"energy_over_the_terrace_site_eV": 0.124, "nearest_neighbours_A": "1 Zr at 2.71, 2 Zr at 2.85", "distance_beyond_the_edge's_row_A": -1.15, "height_over_the_edge's_row_A": 2.15, "most_displaced_atom_of_the_slab": "Zr, by 0.20 Å", "adatom's_Hirshfeld_moment_muB": 0.0, "change_in_the_work_function_eV": 0.03, "atoms_around_the_adatom_A": "Zn 0.00 0.00 0.00; Zr 0.00 -1.00 -2.52; Zr 1.56 1.55 -1.81; Zr -1.56 1.55 -1.81; Zr 3.15 -0.98 -2.22; Zr -3.15 -0.98 -2.22"}, "saddle of the descent by a hop": {"energy_over_the_terrace_site_eV": 0.692, "nearest_neighbours_A": "2 Zr at 2.83", "distance_beyond_the_edge's_row_A": 1.29, "height_over_the_edge's_row_A": 1.92, "most_displaced_atom_of_the_slab": "Zr, by 0.03 Å", "adatom's_Hirshfeld_moment_muB": 0.0, "change_in_the_work_function_eV": -0.01, "adatom's_rough_share_of_the_motion_along_the_path": 0.97, "atoms_around_the_adatom_A": "Zn 0.00 0.00 0.00; Zr 1.59 -0.84 -2.19; Zr -1.59 -0.84 -2.19; Zr -0.01 -3.38 -2.63; Zr 1.59 1.66 -4.00; Zr -1.59 1.66 -4.00"}, "saddle of the descent by exchange": {"energy_over_the_terrace_site_eV": 0.281, "nearest_neighbours_A": "1 Zr at 2.66, 1 Zr at 2.74, 1 Zr at 2.76, 1 Zr at 3.02, 1 Zr at 3.13", "distance_beyond_the_edge's_row_A": -0.61, "height_over_the_edge's_row_A": 0.56, "most_displaced_atom_of_the_slab": "Zr, by 1.92 Å, with its neighbours 1 Zr at 2.57 Å", "adatom's_Hirshfeld_moment_muB": 0.0, "change_in_the_work_function_eV": -0.01, "adatom's_rough_share_of_the_motion_along_the_path": 0.5, "atoms_around_the_adatom_A": "Zn 0.00 0.00 0.00; Zr -0.73 2.52 -0.41; Zr -1.67 -1.93 -1.00; Zr 1.64 -1.98 -1.00; Zr 1.36 0.60 -2.63; Zr 3.06 0.57 -0.29; Zr -1.65 0.58 -2.76; Zr -3.27 0.69 -0.31; Zr -0.05 -2.20 -3.50"}, "site at the step's foot": {"energy_over_the_terrace_site_eV": -0.515, "nearest_neighbours_A": "2 Zr at 2.77, 2 Zr at 3.02, 1 Zr at 3.03", "distance_beyond_the_edge's_row_A": 2.68, "height_over_the_edge's_row_A": -0.21, "most_displaced_atom_of_the_slab": "Zr, by 0.11 Å", "adatom's_Hirshfeld_moment_muB": 0.0, "change_in_the_work_function_eV": 0.03, "atoms_around_the_adatom_A": "Zn 0.00 0.00 0.00; Zr -1.61 -0.17 -2.25; Zr 1.61 -0.17 -2.25; Zr -1.57 -2.55 -0.39; Zr 1.57 -2.55 -0.39; Zr 0.00 2.53 -1.67; Zr 0.00 -2.83 -2.94"}, "saddle along the step's foot": {"energy_over_the_terrace_site_eV": -0.121, "nearest_neighbours_A": "1 Zr at 2.63, 2 Zr at 2.99", "distance_beyond_the_edge's_row_A": 3.4, "height_over_the_edge's_row_A": -0.31, "most_displaced_atom_of_the_slab": "Zr, by 0.19 Å", "adatom's_Hirshfeld_moment_muB": 0.0, "change_in_the_work_function_eV": 0.0, "adatom's_rough_share_of_the_motion_along_the_path": 0.82, "atoms_around_the_adatom_A": "Zn 0.00 0.00 0.00; Zr 0.00 -0.95 -2.45; Zr 1.57 1.86 -1.73; Zr -1.57 1.86 -1.73; Zr 0.00 -3.19 -0.49; Zr 3.15 -0.89 -2.22; Zr -3.15 -0.89 -2.22"}}, "clean_surface": {"work_function_eV": {"PBEsol": 3.89, "r²SCAN+rVV10": 3.81, "RPBE": 3.64}, "largest_Hirshfeld_moment_of_an_atom_muB": {"PBEsol": 0.0, "r²SCAN+rVV10": 1.02, "RPBE": 0.37}}, "free_atom": {"moment_muB": {"PBEsol": 0.0, "r²SCAN+rVV10": 0.0, "RPBE": 0.0}}, "notes_on_the_results": {"doubts": ["The clean slab is magnetic in r²SCAN+rVV10 (up to 1.02 μB on an atom) and RPBE (up to 0.37 μB on an atom), but not in PBEsol. That magnetism may be an error of the functional, which its values then carry."]}, "run_times": ["r²SCAN+rVV10 relaxation of a bulk metal in the DFT code (2 atoms): 15 s on 8 vCPUs (AMD EPYC).", "r²SCAN+rVV10 relaxation of a clean slab (108 atoms): 445 s on one H100.", "PBEsol relaxation of a bulk metal in the DFT code (2 atoms): 10 s on 8 vCPUs (AMD EPYC).", "PBEsol relaxation of a clean slab, 2 runs (108 atoms): 20 to 35 s each on one H100.", "search for sites and paths on the learned potential PET-MAD-S v1.6.0 (109 atoms): 1,242 s on 8 vCPUs (AMD EPYC).", "PBEsol single points that steer the search in the DFT code, 7 runs (109 atoms): 17 to 25 s each on one H100.", "search for sites and paths on the learned potential PET-OMAD-S v1.0.0, corrected to the DFT points so far (109 atoms): 383 s on 16 vCPUs (Intel Xeon).", "search for sites and paths on the learned potential PET-OMAD-S v1.0.0, corrected to the DFT points so far, 9 runs (109 atoms): 208 to 423 s each on 8 vCPUs (AMD EPYC, Intel Xeon).", "PBEsol points that settle a minimum, and its search for lower states, in the DFT code, 5 runs (109 atoms): 42 to 61 s each on one H100.", "PBEsol points that settle a saddle, and its search for lower states, in the DFT code, 6 runs (109 atoms): 45 to 62 s each on one H100.", "PBEsol single point of a clean slab, with the search for lower states, in the DFT code (108 atoms): 33 s on one H100.", "PBEsol states of a free atom in the DFT code (1 atoms): 11 s on 8 vCPUs (AMD EPYC).", "PBEsol single points for the adatom's vibrations in the DFT code, 6 runs (109 atoms): 23 to 27 s each on one H100.", "r²SCAN+rVV10 single point of a clean slab, with the search for lower states, in the DFT code (108 atoms): 83 s on one H100.", "r²SCAN+rVV10 states of a free atom in the DFT code (1 atoms): 23 s on 8 vCPUs (AMD EPYC).", "r²SCAN+rVV10 points that settle a minimum, and its search for lower states, in the DFT code, 4 runs (109 atoms): 82 to 115 s each on one H100.", "r²SCAN+rVV10 points that settle a saddle, and its search for lower states, in the DFT code, 8 runs (109 atoms): 87 to 192 s each on one H100.", "r²SCAN+rVV10 single points that steer the search in the DFT code, 4 runs (109 atoms): 33 to 57 s each on one H100.", "RPBE relaxation of a bulk metal in the DFT code (2 atoms): 9 s on 8 vCPUs (AMD EPYC).", "RPBE relaxation of a clean slab, 2 runs (108 atoms): 68 to 99 s each on one H100.", "RPBE single point of a clean slab, with the search for lower states, in the DFT code (108 atoms): 57 s on one H100.", "RPBE states of a free atom in the DFT code (1 atoms): 7 s on 8 vCPUs (AMD EPYC).", "RPBE points that settle a minimum, and its search for lower states, in the DFT code, 3 runs (109 atoms): 64 to 80 s each on one H100.", "RPBE points that settle a saddle, and its search for lower states, in the DFT code, 6 runs (109 atoms): 71 to 189 s each on one H100."]}